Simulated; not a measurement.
{"formula": "Zr2Ti3Nb2", "space_group": "C2/m", "property": "orbital make-up of the electronic states", "method": {"name": "r²SCAN, with Löwdin's projections of the states", "program": "our DFT code", "known_error": "In our tests on 61 crystals, our DFT code and VASP agreed within 0.05 eV on a centre and 1 point on a share nine times in ten, but another choice of orbitals often changes a share by 10 to 60% of itself, and typically moves a centre by 0.1 eV, or by 0.3 for an early metal's d and 0.7 for a metal's p."}, "notes": ["Our DFT code projects the states on free atoms' orbitals, made orthogonal by Löwdin's method, and our own script averages over energy, so counts and shares are approximate.", "A shell's centre is the mean energy of the middle 80% of its filled states, over all its element's atoms, and its marks are the means around their 10% and 90% points. Its count includes its share of the bonds, so a formally empty shell has one too.", "Energies are from the Fermi level, and states are counted down to −17 eV. A shell may have gaps between its marks, so its centre is a mean and needn't be a level. Weight in a distant band can pull a mark far out, and the centre too.", "Densities of states are of both spins, and are converged to about 5%, except beside narrow peaks and in dips. Those at the Fermi level are averaged over about 0.1 eV, so beside a steep edge they take in its tail.", "The rest of the states lies in shells that aren't named, such as most elements' outer s, or in no orbital, as between the atoms. Most metals' empty p shells aren't projected on, so their neighbours' counts and shares take in part of that weight.", "The remaining notes are on the crystal's structure and ground state.", "r²SCAN can give a metal moments that are too large, or that the real one lacks, and can choose the wrong order."], "values": {"filled_shells": {"Zr 4d": {"electrons_per_atom": 3.2, "centre_eV": -1.53, "lower_mark_eV": -2.9, "upper_mark_eV": -0.4}, "Ti 3d": {"electrons_per_atom": 2.8, "centre_eV": -1.17, "lower_mark_eV": -2.5, "upper_mark_eV": -0.2}, "Nb 4d": {"electrons_per_atom": 4.5, "centre_eV": -1.41, "lower_mark_eV": -2.8, "upper_mark_eV": -0.3}}, "states_at_the_fermi_level_per_eV_per_atom": 1.19, "mean_states_per_eV_per_atom_in_ranges_from_the_fermi_level": {"−1.5 to 0 eV": 1.44, "−0.3 to 0 eV": 1.31, "0 to 0.3 eV": 1.1, "0 to 1.5 eV": 1.07}, "shares_at_the_fermi_level_percent": {"Ti 3d": 42, "Nb 4d": 24, "Zr 4d": 22, "the rest": 12}, "states_at_the_fermi_level_per_eV_per_atom_of_its_element": {"Zr 4d": 0.93, "Ti 3d": 1.17, "Nb 4d": 0.99}}, "structure": {"cell": {"a": 8.604, "b": 4.72, "c": 7.041, "beta": 110.16}, "sites": [["Zr", "4i", 0.4, 0, 0.2673], ["Ti", "2a", 0, 0, 0], ["Ti", "4i", 0.1298, 0, 0.4235], ["Nb", "4i", 0.3, 0, 0.8292]], "relaxed_in": "r²SCAN", "starting_structure": "a calculated one from the Alexandria database"}, "ground_state": {"method": "r²SCAN", "program": "our DFT code", "energy_above_hull_meV_per_atom": 110, "magnetic_order": "ferromagnetic"}, "notes_on_the_results": {"notes": ["Within 1.5 eV of the Fermi level the density of states, per eV and atom and averaged over about 0.1 eV, is highest (1.74) at −0.80 eV. It stays above half of that from −2.78 to +1.18 eV, which reaches beyond those 1.5 eV. Within 1.5 eV of the Fermi level it is lowest (0.69) at the upper end of that range."]}, "run_times": {"this_property": ["Our DFT code, r²SCAN single point with density of states (7 atoms, 486 k-points, 2,560-point k-mesh for the density of states, spin-polarised): 2.3 min on 16 vCPUs (Intel Xeon)."]}}